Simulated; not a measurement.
{"formula": "CuP4S3Br", "space_group": "Cmce", "property": "orbital make-up of the electronic states", "method": {"name": "r²SCAN+rVV10, with Löwdin's projections of the states", "program": "our DFT code", "known_error": "In our tests on 61 crystals, our DFT code and VASP agreed within 0.05 eV on a centre and 1 point on a share nine times in ten, but another choice of orbitals often changes a share by 10 to 60% of itself, and typically moves a centre by 0.1 eV, or by 0.3 for an early metal's d and 0.7 for a metal's p."}, "notes": ["Our DFT code projects the states on free atoms' orbitals, made orthogonal by Löwdin's method, and our own script averages over energy, so counts and shares are approximate.", "A shell's centre is the mean energy of the middle 80% of its filled states, over all its element's atoms, and its marks are the means around their 10% and 90% points. Its count includes its share of the bonds, so a formally empty shell has one too.", "Energies are from the valence-band top, and states are counted down to −12 eV, or −17 for P 3p, S 3p and Br 4p. A shell may have gaps between its marks, so its centre is a mean and needn't be a level. Weight in a distant band can pull a mark far out, and the centre too.", "The shares of the highest filled and the lowest empty state are means over any states that are degenerate with them. Those within 0.3 eV can differ, since a flatter band nearby can outweigh that state.", "The rest of the states lies in shells that aren't named, such as most elements' outer s, or in no orbital, as between the atoms. Most metals' empty p shells aren't projected on, so their neighbours' counts and shares take in part of that weight.", "These states are calculated without spin–orbit coupling, which would split Br 4p.", "The remaining notes are on the crystal's structure and ground state.", "r²SCAN binds monovalent Cu in halides too weakly against divalent Cu and the metal, by 0.3 to 0.5 eV for each Cu atom in our tests against measurement. So it makes the real CuCl, CuBr and CuI unstable, and halides with less Cu too stable.", "r²SCAN+rVV10 puts Cu's and Ag's filled d levels too high, so such a compound's gap is typically 0.6 to 1.1 eV too narrow, and can close."], "values": {"filled_shells": {"Cu 3d": {"electrons_per_atom": 9.7, "centre_eV": -1.84, "lower_mark_eV": -3.5, "upper_mark_eV": -0.5}, "P 3p": {"electrons_per_atom": 3.2, "centre_eV": null, "lower_mark_eV": null, "upper_mark_eV": -1.1}, "S 3p": {"electrons_per_atom": 4.3, "centre_eV": null, "lower_mark_eV": null, "upper_mark_eV": -1.4}, "Br 4p": {"electrons_per_atom": 5.6, "centre_eV": -2.37, "lower_mark_eV": -4.0, "upper_mark_eV": -0.4}}, "shares_within_0.3_eV_of_the_valence_band_top_percent": {"Cu 3d": 41, "Br 4p": 31, "P 3p": 17, "S 3p": 6, "the rest": 5}, "shares_within_0.3_eV_of_the_conduction_band_bottom_percent": {"S 3p": 39, "P 3p": 29, "Br 4p": 2, "Cu 3d": 1, "the rest": 30}, "shares_of_the_highest_filled_state_percent": {"Br 4p": 39, "Cu 3d": 39, "P 3p": 13, "S 3p": 7, "the rest": 2}, "shares_of_the_lowest_empty_state_percent": {"S 3p": 37, "P 3p": 29, "Br 4p": 2, "Cu 3d": 1, "the rest": 30}}, "structure": {"cell": {"a": 7.532, "b": 21.944, "c": 10.105}, "sites": [["Cu", "8d", 0.1894, 0, 0], ["P", "8f", 0, 0.1202, 0.28], ["P", "8f", 0, 0.2172, 0.5328], ["P", "16g", 0.1476, 0.082, 0.4573], ["S", "8f", 0, 0.2138, 0.3234], ["S", "16g", 0.2149, 0.1577, 0.5717], ["Br", "8f", 0, 0.0298, 0.8131]], "relaxed_in": "r²SCAN+rVV10", "starting_structure": "a calculated one from the Materials Project"}, "ground_state": {"method": "r²SCAN+rVV10", "program": "our DFT code", "energy_above_hull_meV_per_atom": 2, "magnetic_order": "none"}, "notes_on_the_results": {"notes": ["Part of P 3p lies far down, among the s bands, which pull its lower mark down to −11.8 eV, and can pull its centre too, which comes out at −4.45 eV, so neither is given as a value.", "Part of S 3p lies far down, among the s bands, which pull its lower mark down to −8.5 eV, and can pull its centre too, which comes out at −3.71 eV, so neither is given as a value."]}, "run_times": {"this_property": ["Our DFT code, r²SCAN+rVV10 single point with density of states (36 atoms, 48 k-points, 384-point k-mesh for the density of states): 1.8 min on 16 vCPUs (AMD EPYC)."]}}